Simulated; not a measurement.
{"material": "amorphous SiO₂/largely crystalline HfO₂ with an oxide layer of 50% Ta and 50% W, at 3.6×10¹⁴ cations/cm²", "family": "thinner and thicker dipole layers between amorphous silica and largely crystalline hafnia", "design": {"dopant": "W", "codopant": "Ta", "share": 50, "cations": 4}, "added_cations_1e14_per_cm2": {"Ta": 1.81, "W": 1.81}, "method": "Learned potentials made this structure. NEP89 quenched the two films, and PET-MAD relaxed them, and then, with every mass set to 25 u, melted the middle of the stack at 5000 K, held it at 3200 K for 4.5 ps, cooled it to 1400 K in 9 ps and then to 100 K, and relaxed it. r²SCAN at 500 eV (PAW, Γ point, dipole correction) then relaxed it for up to 12 steps, towards 0.12 eV/Å. Atoms tagged 0 stayed where the potentials put them, and those tagged 2 moved as one body. The undoped stacks' and crystalline oxides' values were calculated beforehand in the DFT code, with the same PAW files. A threshold shift is the vacuum step of a blank, which is the same stack with a layer of HfO₂, less this stack's. The blank's layer has as many cations as this one. What HSE06 adds to the blank is taken from a blank with eight. No cell was tested for whether bonds still join the silica to the hafnia.", "check_against_measurements": "At this dose the method failed its check. With La, Al and Y, mean shifts from the blank were 0.165 V off, where predicting no shift gives 0.166, though the three came out in the measured order. From the stack with no layer, which wasn't the check's zero, they were 0.05 V off. The measured values were interpolated or scaled from other doses, and the other elements and quantities are unchecked at this one. Measured with Ta alone, in other stacks: about +0.1 V from a cap of unknown dose (Sato et al., VLSI Symposium 2008). No measured shift was compared for W.", "limits": "There is no silicon channel, gate metal or fixed charge, and the layer was put at the interface by hand. The potentials have no explicit long-range electrostatics. PET-MAD's energies favour large dipoles more than r²SCAN's do, so it probably exaggerates differences between layers. The slab's free faces can set its gap. The melt's height is fixed by an assumed volume for each oxide, which the added thickness mostly repeats.", "note": "This is one small glass. Its step scatters from glass to glass by 0.6 to 1.2 V, depending on the layer, so only the mean of many is a prediction. A state's shares are as the DFT code divides it among the atoms, and another division would give other shares.", "zero_of_the_shifts": "The blank only adds HfO₂ to HfO₂, which should shift nothing, yet its vacuum step lies 0.21 ± 0.05 V from that of the stack with no layer, for an unknown cause. So the zero of these shifts is unsure by about that much, and those from the blank were mostly more negative than the measured ones. This layer's mean shift is negative from the blank and positive from the stack with no layer, so the calculation doesn't show which way it moves a threshold.", "threshold_shift_of_all_cells_V": {"mean": -0.165, "standard_error": 0.078, "cells": 126, "mean_from_the_stack_with_no_layer": 0.047}, "r2SCAN": {"vacuum_step_hafnia_less_silica_eV": -0.949, "slab_gap_eV": 3.065, "highest_filled_state_shares": {"O": 0.96, "Si": 0.0, "Hf": 0.04, "Ta": 0.0, "W": 0.0}, "lowest_empty_state_shares": {"O": 0.38, "Si": 0.0, "Hf": 0.09, "Ta": 0.01, "W": 0.52}, "threshold_shift_V": -0.422, "largest_force_left_eV_per_angstrom": 0.085, "dopants": {"Ta": {"effective_coordination_number": 4.4, "oxygen_bond_angstrom": 1.885, "share_of_its_oxygens_on_Si": 0.44, "share_of_its_oxygens_on_Hf": 0.56}, "W": {"effective_coordination_number": 4.13, "oxygen_bond_angstrom": 1.801, "share_of_its_oxygens_on_Si": 0.0, "share_of_its_oxygens_on_Hf": 0.89}}, "Si_O_Si_bridges": 45, "oxygens_on_one_Si": 6, "O_O_bonds": 0}, "structure_from_the_learned_potentials": {"cell_angstrom": [10.5, 10.5, 29.0], "elements": "O O O O O O O O O Si O O Si Si O Si Si Si O O O O O O O Si O O O O O Si O O O O O O O O O O Si Si Si O Si O O O Si O O O Si Si O O Si Si Si O Si O Si Si O O Si O Si Si O Hf O O O O O O O Hf Hf O O O Hf Hf O Hf O O O Hf Hf O Hf O O O Hf O O O O O O Hf O O O O Hf O O Hf O Hf Hf O O O O Hf O Hf O O O O O Hf O Hf Hf O Hf Hf O Hf O Hf O O O O O O O Ta O O Ta O W O O W O", "tags": "100100010010101110101101110110001101111000110010000000101110111110110000222121121221112121122211111112121211212221111122122112111222221221222122111111111111111", "positions_angstrom": [[0.753, 1.733, 12.489], [7.977, 2.748, 7.1], [0.426, 9.484, 7.682], [2.254, 2.492, 10.43], [2.584, 2.646, 5.972], [4.185, 0.449, 6.433], [9.515, 9.741, 5.495], [1.704, 5.572, 10.169], [2.039, 4.202, 7.998], [7.746, 1.691, 8.295], [0.16, 9.701, 12.322], [6.371, 1.012, 7.838], [2.576, 1.083, 9.676], [0.568, 9.525, 6.055], [0.72, 5.549, 15.114], [5.271, 4.985, 9.912], [1.605, 6.65, 11.36], [9.56, 9.828, 8.47], [6.592, 10.209, 10.464], [1.297, 8.131, 5.558], [8.665, 6.193, 10.287], [4.087, 0.564, 9.974], [8.597, 4.931, 5.858], [1.47, 8.078, 10.649], [7.515, 2.119, 9.841], [2.046, 2.592, 12.028], [0.085, 3.268, 6.47], [7.136, 6.172, 14.439], [5.5, 6.146, 11.032], [8.351, 9.051, 7.714], [9.152, 0.88, 8.3], [5.559, 10.349, 7.091], [3.56, 2.278, 12.629], [8.416, 4.921, 12.516], [2.138, 6.81, 7.734], [1.499, 0.078, 10.279], [9.711, 9.314, 9.972], [6.135, 1.656, 12.052], [3.079, 6.752, 12.134], [9.245, 4.48, 8.442], [2.243, 1.184, 8.124], [7.773, 6.522, 7.809], [9.045, 6.264, 11.851], [4.611, 7.304, 11.763], [9.147, 3.828, 6.934], [1.614, 5.299, 5.675], [5.026, 2.819, 12.147], [8.038, 7.598, 5.472], [1.598, 0.23, 5.722], [6.657, 4.666, 9.069], [1.607, 3.85, 6.48], [4.051, 5.562, 8.992], [10.165, 6.702, 6.838], [6.602, 9.758, 5.951], [7.275, 1.074, 11.067], [1.216, 6.734, 6.399], [4.596, 0.051, 14.43], [5.524, 7.717, 13.048], [5.113, 9.784, 9.89], [2.69, 1.112, 6.555], [7.048, 7.579, 13.624], [0.169, 6.399, 12.121], [0.593, 9.389, 10.813], [4.495, 8.581, 10.776], [10.039, 0.657, 12.724], [8.066, 5.465, 8.99], [4.878, 3.645, 10.755], [8.699, 0.92, 11.817], [8.619, 6.443, 6.436], [5.19, 9.317, 8.323], [2.451, 5.576, 8.746], [8.099, 9.102, 6.102], [5.472, 3.988, 21.71], [4.003, 7.489, 23.098], [2.707, 2.242, 23.473], [1.854, 5.664, 19.849], [5.149, 9.238, 23.523], [4.195, 6.809, 18.804], [9.939, 3.483, 17.213], [8.002, 3.99, 21.52], [2.329, 6.924, 17.116], [6.589, 5.738, 22.001], [1.338, 2.242, 21.998], [4.679, 4.364, 18.384], [5.745, 6.379, 16.733], [8.893, 6.17, 16.861], [1.34, 9.24, 21.995], [3.837, 5.607, 17.017], [10.401, 2.238, 23.524], [1.048, 2.378, 17.336], [2.296, 4.096, 17.531], [2.708, 9.243, 23.47], [2.706, 5.745, 23.472], [4.003, 0.488, 23.1], [8.635, 2.433, 16.22], [1.597, 2.687, 15.382], [2.934, 3.881, 19.462], [6.644, 9.374, 19.8], [9.823, 0.53, 19.389], [8.537, 9.563, 17.628], [2.933, 0.448, 19.432], [2.753, 7.49, 21.513], [1.484, 9.402, 19.859], [5.148, 5.738, 23.523], [5.577, 9.35, 16.852], [7.957, 5.741, 23.477], [5.699, 3.78, 13.302], [5.847, 2.698, 18.36], [0.222, 3.991, 21.711], [3.925, 9.271, 19.112], [0.224, 7.491, 21.71], [10.401, 9.24, 23.523], [9.254, 7.49, 23.103], [6.713, 1.972, 19.952], [1.591, 2.366, 19.555], [0.319, 6.874, 16.634], [7.118, 4.074, 16.031], [0.096, 9.797, 18.122], [4.002, 3.988, 23.101], [8.003, 0.49, 21.518], [7.345, 4.218, 18.539], [7.959, 2.242, 23.478], [8.004, 7.489, 21.519], [8.842, 9.796, 15.574], [7.096, 6.802, 18.846], [6.59, 2.24, 22.003], [1.832, 0.441, 17.729], [4.139, 2.077, 19.348], [10.035, 0.948, 16.677], [2.752, 0.491, 21.514], [5.475, 0.49, 21.711], [9.255, 0.489, 23.102], [0.224, 0.49, 21.707], [1.338, 5.742, 21.997], [2.343, 7.541, 19.288], [5.149, 2.239, 23.528], [6.591, 9.24, 22.0], [7.905, 0.404, 19.309], [5.477, 7.489, 21.71], [9.253, 3.99, 23.104], [7.958, 9.243, 23.476], [5.602, 8.235, 18.533], [2.75, 3.99, 21.516], [10.4, 5.74, 23.525], [8.69, 3.08, 14.321], [4.879, 1.697, 16.72], [0.377, 7.743, 18.447], [8.225, 7.517, 12.491], [3.575, 4.971, 15.11], [7.354, 4.343, 14.008], [9.642, 0.502, 14.242], [7.442, 8.73, 14.666], [1.934, 4.295, 14.569], [1.778, 4.073, 12.687], [5.577, 0.323, 15.79], [10.478, 8.656, 15.951], [7.256, 0.809, 15.267], [7.299, 5.639, 17.479], [7.43, 1.586, 17.652]]}, "structure_after_r2SCAN": {"cell_angstrom": [10.5, 10.5, 29.0], "elements": "O O O O O O O O O Si O O Si Si O Si Si Si O O O O O O O Si O O O O O Si O O O O O O O O O O Si Si Si O Si O O O Si O O O Si Si O O Si Si Si O Si O Si Si O O Si O Si Si O Hf O O O O O O O Hf Hf O O O Hf Hf O Hf O O O Hf Hf O Hf O O O Hf O O O O O O Hf O O O O Hf O O Hf O Hf Hf O O O O Hf O Hf O O O O O Hf O Hf Hf O Hf Hf O Hf O Hf O O O O O O O Ta O O Ta O W O O W O", "tags": "100100010010101110101101110110001101111000110010000000101110111110110000222121121221112121122211111112121211212221111122122112111222221221222122111111111111111", "positions_angstrom": [[0.713, 1.665, 12.604], [7.977, 2.748, 7.1], [0.426, 9.484, 7.682], [2.157, 2.484, 10.515], [2.584, 2.646, 5.972], [4.185, 0.449, 6.433], [9.515, 9.741, 5.495], [1.683, 5.592, 10.158], [2.039, 4.202, 7.998], [7.746, 1.691, 8.295], [0.097, 9.677, 12.347], [6.371, 1.012, 7.838], [2.508, 1.108, 9.703], [0.568, 9.525, 6.055], [0.079, 5.759, 15.248], [5.271, 4.995, 9.913], [1.581, 6.663, 11.356], [9.56, 9.828, 8.47], [6.524, 10.238, 10.488], [1.297, 8.131, 5.558], [8.623, 6.122, 10.349], [4.024, 0.573, 9.982], [8.597, 4.931, 5.858], [1.431, 8.095, 10.663], [7.506, 2.117, 9.841], [1.96, 2.603, 12.134], [0.085, 3.268, 6.47], [7.017, 6.299, 14.496], [5.493, 6.164, 11.026], [8.351, 9.051, 7.714], [9.152, 0.88, 8.3], [5.559, 10.349, 7.091], [3.512, 2.352, 12.651], [8.445, 4.942, 12.693], [2.138, 6.81, 7.734], [1.421, 0.092, 10.269], [9.676, 9.299, 9.969], [6.097, 1.715, 12.063], [3.061, 6.756, 12.109], [9.245, 4.48, 8.442], [2.243, 1.184, 8.124], [7.773, 6.522, 7.809], [9.008, 6.261, 11.918], [4.583, 7.32, 11.735], [9.147, 3.828, 6.934], [1.614, 5.299, 5.675], [4.978, 2.876, 12.164], [8.038, 7.598, 5.472], [1.598, 0.23, 5.722], [6.657, 4.666, 9.069], [1.607, 3.85, 6.48], [4.051, 5.562, 8.992], [10.165, 6.702, 6.838], [6.602, 9.758, 5.951], [7.228, 1.098, 11.084], [1.216, 6.734, 6.399], [4.162, 0.373, 14.803], [5.477, 7.795, 13.003], [5.061, 9.803, 9.886], [2.69, 1.112, 6.555], [6.982, 7.677, 13.635], [0.147, 6.402, 12.131], [0.542, 9.398, 10.835], [4.437, 8.578, 10.73], [9.96, 0.614, 12.785], [8.066, 5.465, 8.99], [4.849, 3.663, 10.746], [8.65, 0.919, 11.837], [8.619, 6.443, 6.436], [5.19, 9.317, 8.323], [2.451, 5.576, 8.746], [8.099, 9.102, 6.102], [4.817, 4.157, 22.069], [3.348, 7.658, 23.456], [2.052, 2.411, 23.831], [1.26, 5.842, 20.178], [4.494, 9.407, 23.882], [3.565, 7.084, 18.923], [9.34, 3.673, 17.688], [7.347, 4.159, 21.879], [1.652, 6.981, 17.387], [5.934, 5.907, 22.36], [0.683, 2.41, 22.356], [4.006, 4.582, 18.847], [5.06, 6.291, 16.734], [8.274, 6.408, 17.012], [0.684, 9.409, 22.354], [3.159, 5.684, 17.32], [9.745, 2.407, 23.883], [0.426, 2.543, 17.592], [1.697, 4.181, 17.884], [2.053, 9.412, 23.829], [2.051, 5.913, 23.83], [3.347, 0.657, 23.459], [7.974, 2.745, 16.675], [0.924, 2.916, 15.646], [2.257, 4.018, 19.835], [6.024, 9.56, 20.155], [9.184, 0.737, 19.662], [7.938, 9.798, 17.883], [2.191, 0.627, 19.801], [2.097, 7.659, 21.872], [0.81, 9.536, 20.195], [4.492, 5.907, 23.882], [5.033, 9.676, 17.177], [7.302, 5.91, 23.836], [5.637, 3.864, 13.298], [5.152, 2.9, 18.762], [-0.433, 4.16, 22.07], [3.274, 9.504, 19.469], [-0.432, 7.66, 22.069], [9.746, 9.409, 23.882], [8.598, 7.659, 23.462], [6.127, 2.194, 20.29], [0.942, 2.493, 19.967], [-0.301, 7.078, 16.826], [6.684, 4.303, 16.068], [-0.579, 9.932, 18.402], [3.346, 4.156, 23.46], [7.348, 0.659, 21.877], [6.678, 4.386, 18.574], [7.304, 2.411, 23.837], [7.349, 7.658, 21.878], [8.424, 10.125, 15.695], [6.375, 7.041, 18.856], [5.935, 2.409, 22.362], [1.145, 0.624, 18.055], [3.476, 2.208, 19.689], [9.387, 1.206, 16.853], [2.097, 0.659, 21.873], [4.819, 0.659, 22.07], [8.6, 0.658, 23.46], [-0.431, 0.659, 22.066], [0.683, 5.91, 22.356], [1.697, 7.693, 19.563], [4.494, 2.408, 23.886], [5.935, 9.408, 22.359], [7.275, 0.591, 19.624], [4.821, 7.658, 22.068], [8.597, 4.158, 23.463], [7.303, 9.411, 23.834], [4.945, 8.558, 18.845], [2.095, 4.159, 21.875], [9.745, 5.909, 23.884], [8.453, 3.173, 14.735], [4.297, 2.088, 16.979], [-0.238, 7.886, 18.695], [8.184, 7.532, 12.524], [2.835, 5.05, 15.403], [7.234, 4.446, 14.121], [9.459, 0.46, 14.277], [7.295, 8.882, 14.641], [1.261, 4.44, 14.696], [1.562, 4.041, 12.83], [5.117, 0.692, 16.163], [9.965, 8.928, 16.299], [6.804, 1.042, 15.507], [6.644, 5.842, 17.536], [6.665, 1.708, 17.936]]}, "run_times": ["melt and quench of 2 cells with the learned potential PET-MAD, 64 runs (159 atoms): 2,509 to 5,052 s each on 4 vCPUs (AMD EPYC, Intel Xeon).", "r²SCAN relaxation, 128 runs (159 atoms): 104 to 680 s each on 16 vCPUs (AMD EPYC, Intel Xeon).", "HSE06 single point, 4 runs (159 atoms): 399 to 726 s each on 16 vCPUs (AMD EPYC)."]}